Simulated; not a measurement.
{"formula": "Ti8C5", "space_group": "R-3m", "property": "Raman spectrum", "method": {"name": "harmonic modes at Γ, from force constants by perturbation theory in r²SCAN", "program": "The DFT code, with our own scripts for the modes and their symmetries", "known_error": "In our tests on 8 metals, half of 23 measured Raman lines were met within 2.1%, but three were 13 to 15% off."}, "notes": ["The lines' areas aren't calculated.", "The k-points can move a metal's low modes far: in our tests a denser mesh raised one by half in one metal, and made a large imaginary one real in another."], "caution": "Some of these results are doubtful; see the notes after them.", "structure": {"cell": {"a": 6.121, "c": 14.852}, "sites": [["Ti", "6c", 0, 0, 0.2442], ["Ti", "18h", 0.162, 0.838, 0.0877], ["C", "3a", 0, 0, 0], ["C", "3b", 0, 0, 0.5], ["C", "9d", 0.5, 0, 0.5]], "relaxed_in": "r²SCAN", "starting_structure": "a calculated one from the Materials Project"}, "values": {"lines_allowed_by_symmetry": 7, "strongest_line_cm-1": null, "strongest_line_percent_of_area": null, "strongest_line_efficiency_1e-9_per_cm_per_sr": null, "total_efficiency_1e-9_per_cm_per_sr": null, "lines": [{"frequency_cm-1": 245, "symmetry": "Eg", "kinetic_energy_and_motion": "Ti 100%"}, {"frequency_cm-1": 254, "symmetry": "A1g", "kinetic_energy_and_motion": "Ti 100%"}, {"frequency_cm-1": 259, "symmetry": "Eg", "kinetic_energy_and_motion": "Ti 100%"}, {"frequency_cm-1": 267, "symmetry": "Eg", "kinetic_energy_and_motion": "Ti 100%"}, {"frequency_cm-1": 364, "symmetry": "Eg", "kinetic_energy_and_motion": "Ti 100%"}, {"frequency_cm-1": 383, "symmetry": "A1g", "kinetic_energy_and_motion": "Ti 100%"}, {"frequency_cm-1": 384, "symmetry": "A1g", "kinetic_energy_and_motion": "Ti 100%"}], "optical_modes_by_where_symmetry_allows_them": {"Raman": "3A1g + 4Eg", "infrared": "6A2u + 8Eu", "neither Raman nor infrared": "2A1u + A2g"}}, "ground_state": {"method": "r²SCAN", "program": "dft", "energy_above_hull_meV_per_atom": 21, "magnetic_order": "none"}, "notes_on_the_results": {"notes": ["In r²SCAN the crystal has no gap, so any laser would be in resonance.", "A separate calculation of its harmonic spectrum, by frozen waves, found no imaginary mode at its own wavevectors.", "The remaining notes are on the crystal's structure and ground state.", "Learned potentials relaxed some other structures of this formula and put them higher, and DFT didn't calculate them, so one may still be lower."]}, "run_times": {"this_property": ["r²SCAN DFPT Γ-point phonons with their ground state (13 atoms, 8×8×8 k-mesh): 16 min on 16 vCPUs (AMD EPYC)."]}}